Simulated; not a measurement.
{"series": "H-MoTe₂ in alternating (ABA) stacking", "what_changes": "the number of layers", "about": "These values are gathered from the members' own records, and the series may have further members that aren't given here. A pair of members is compared in the methods that have both. The methods disagree on it if two put it in opposite orders, each by more than any stated margin, and it's otherwise too close to tell if one is within that margin. Signs are counted likewise. A percentage is null where the mean size is within the margin. Agreement between methods doesn't show that they're right.", "quantities": [{"quantity": "the potential's step, in mV", "methods_and_checks": ["Plane-wave PAW DFT in VASP, for free-standing layers with static nuclei, each in its method's own structure. Any values in HSE06 or the RPA are instead single points on the r²SCAN+rVV10 structures. Each layer's type of structure is assumed, and it may never have been made in that form. A stacking's letters are its planes' sites from the bottom, with capitals for the anions and a space between layers. A step is the electrostatic potential in the vacuum above less that below. r²SCAN+rVV10's steps are 10% off measured ones in bilayers and 20% in thicker stacks, for BN and dichalcogenides. It puts MoS₂'s above those of WS₂, MoSe₂ and WSe₂, where the one study of all four puts it lowest. Binding energies and gaps weren't checked against measurements. "], "members": [{"member": "3 layers, as AbA BcB AbA", "r²SCAN+rVV10": 0.0, "LDA": 0.0, "HSE06-D3(BJ)": 0.0}, {"member": "3 layers, as AbA CaC AbA", "r²SCAN+rVV10": 0.0, "LDA": 0.0, "HSE06-D3(BJ)": 0.0}, {"member": "4 layers, as AbA BcB AbA BcB", "r²SCAN+rVV10": -51.6, "LDA": -70.3, "HSE06-D3(BJ)": -51.6}, {"member": "5 layers, as AbA BcB AbA BcB AbA", "r²SCAN+rVV10": 0.0, "LDA": 0.0, "HSE06-D3(BJ)": 0.0}, {"member": "5 layers, as AbA CaC AbA CaC AbA", "r²SCAN+rVV10": 0.0, "LDA": 0.0, "HSE06-D3(BJ)": 0.0}, {"member": "6 layers, as AbA BcB AbA BcB AbA BcB", "r²SCAN+rVV10": -51.5, "LDA": -70.5, "HSE06-D3(BJ)": -51.4}], "agreement": {"margin": 2.0, "all methods": {"on_each_member's_sign": {"agree": 2, "disagree": 0}, "on_each_pair's_order": {"agree": 8, "disagree": 0, "too_close_to_tell": 7}}, "LDA against r²SCAN+rVV10": {"on_each_member's_sign": {"agree": 2, "disagree": 0}, "on_each_pair's_order": {"agree": 8, "disagree": 0, "too_close_to_tell": 7}, "mean_difference": -6.28, "mean_absolute_difference_as_percent_of_the_mean_size": 36.6, "mean_absolute_difference_in_changes_between_members_as_percent_of_their_mean_size": 36.6}, "HSE06-D3(BJ) against r²SCAN+rVV10": {"on_each_member's_sign": {"agree": 2, "disagree": 0}, "on_each_pair's_order": {"agree": 8, "disagree": 0, "too_close_to_tell": 7}, "mean_difference": 0.0167, "mean_absolute_difference_as_percent_of_the_mean_size": 0.1, "mean_absolute_difference_in_changes_between_members_as_percent_of_their_mean_size": 0.1}}}, {"quantity": "the binding energy per interface, in meV/Å²"}, {"quantity": "the gap, in eV", "methods_and_checks": ["Plane-wave PAW DFT in VASP, for free-standing layers with static nuclei, each in its method's own structure. Any values in HSE06 or the RPA are instead single points on the r²SCAN+rVV10 structures. Each layer's type of structure is assumed, and it may never have been made in that form. A stacking's letters are its planes' sites from the bottom, with capitals for the anions and a space between layers. A step is the electrostatic potential in the vacuum above less that below. r²SCAN+rVV10's steps are 10% off measured ones in bilayers and 20% in thicker stacks, for BN and dichalcogenides. It puts MoS₂'s above those of WS₂, MoSe₂ and WSe₂, where the one study of all four puts it lowest. Binding energies and gaps weren't checked against measurements. "], "members": [{"member": "3 layers, as AbA BcB AbA", "r²SCAN+rVV10": 1.087, "LDA": 0.851, "HSE06": 1.427}, {"member": "3 layers, as AbA CaC AbA", "r²SCAN+rVV10": 1.089, "LDA": 0.862, "HSE06": 1.422}, {"member": "4 layers, as AbA BcB AbA BcB", "r²SCAN+rVV10": 1.033, "LDA": 0.804, "HSE06": 1.369}, {"member": "5 layers, as AbA BcB AbA BcB AbA", "r²SCAN+rVV10": 1.003, "LDA": 0.776, "HSE06": 1.336}, {"member": "5 layers, as AbA CaC AbA CaC AbA", "r²SCAN+rVV10": 1.003, "LDA": 0.778, "HSE06": 1.336}, {"member": "6 layers, as AbA BcB AbA BcB AbA BcB", "r²SCAN+rVV10": 0.984, "LDA": 0.763, "HSE06": 1.316}], "agreement": {"margin": 0.01, "all methods": {"on_each_member's_sign": {"disagree": 0}, "on_each_pair's_order": {"agree": 13, "disagree": 1, "too_close_to_tell": 1}}, "LDA against r²SCAN+rVV10": {"on_each_member's_sign": {"disagree": 0}, "on_each_pair's_order": {"agree": 13, "disagree": 0, "too_close_to_tell": 2}, "mean_difference": -0.227, "mean_absolute_difference_as_percent_of_the_mean_size": 22.0, "mean_absolute_difference_in_changes_between_members_as_percent_of_their_mean_size": 10.8}, "HSE06 against r²SCAN+rVV10": {"on_each_member's_sign": {"disagree": 0}, "on_each_pair's_order": {"agree": 13, "disagree": 0, "too_close_to_tell": 2}, "mean_difference": 0.335, "mean_absolute_difference_as_percent_of_the_mean_size": 32.4, "mean_absolute_difference_in_changes_between_members_as_percent_of_their_mean_size": 6.1}}}]}